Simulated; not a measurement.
{"reaction": "Ga(nacnac) → Ga + nacnac", "what": "Loss of nacnac from (N,N'-dimethyl-2,4-pentanediiminato)gallium as a radical, in the gas", "ligands": {"nacnac": "N,N'-dimethyl-2,4-pentanediiminato"}, "about": "Each species is calculated as one uncharged molecule in vacuum, in its lowest form found, whatever its form in a real solid, liquid or vapour. Molecules are chosen to fill series, and some have never been made.", "series": ["Loss of nacnac from M(nacnac) as a radical, in the gas", "Loss of X from GaX as a radical, in the gas"], "method": {"program": "The DFT code, in Gaussian basis sets, with all electrons and scalar relativity (X2C).", "structures": "Shapes, conformers and spins were searched with the learned potential OrbMol-v2. The lowest few of each spin were then relaxed in PBE0-D3(BJ), which also gave the harmonic vibrations. That used x2c-TZVPPall on C and H, and the energies' basis on other atoms.", "energies": "Single points on those structures, each with a search for lower electronic states, in x2c-TZVPPall (quadruple zeta from K on) with added diffuse functions, and with no counterpoise correction. Open shells are unrestricted, and so is a singlet where that lowers it. Each species has the spin that is lowest in ωB97M-V, which is the main method. ωB97M(2) is a double hybrid.", "CCSD(T)": "On restricted Hartree–Fock orbitals, in x2c-TZVPPall, plus MP2's change on going to x2c-QZVPPall with added diffuse functions. Hf to Hg instead have cc-pwCVTZ-PP and cc-pwCVQZ-PP, with core potentials. The valence is correlated, with any shells just under it, and the rest is frozen. It isn't extrapolated to a complete basis.", "thermal_terms": "An ideal gas at 1 bar, of rigid rotors with PBE0-D3(BJ)'s unscaled harmonic vibrations. The entropy of modes under about 100 cm⁻¹ is damped by Grimme's formula. Only one conformer counts, so entropies and free energies of floppy molecules are rough. All the methods share these terms, and the spin–orbit shift.", "charges_and_bond_orders": "Intrinsic charges and spin populations come from the DFT code's own form of intrinsic atomic orbitals, and bond orders are Wiberg–Mayer indices in similar orbitals.", "spin_orbit_coupling": "Only degenerate radicals' first-order lowering is counted, from their PBE0 orbitals, or for a free atom from the DFT code's built-in PBE atom."}, "check_against_measurements": "This reaction counts as unchecked, as the check had too few cases like it. On 36 measured main-group bond enthalpies (nearly all to H, halogens or alkyls, and none of them to Ga or In), ωB97M-V is off by a mean of 10 kJ/mol (3.1%), and passes the marks that were set beforehand.", "check_of_the_search": "Of 139 random reactions that were searched again, with 2.5 times the effort and other random starts, 0 of 263 species and 2 of 32 saddles came out over 4 kJ/mol lower. The largest fall in a barrier was 41 kJ/mol (13%). The reaction enthalpies moved by a mean of 0.1 kJ/mol (0.04%). That leaves out 1 whose repeat hadn't ended.", "products_less_reactants": {"enthalpy_at_298_K_kJ_per_mol": {"ωB97M-V": 383.9, "PBE0-D3(BJ)": 384.9, "r²SCAN-D4": 388.8, "ωB97M(2)": 400.2, "CCSD(T)": 391.3}, "agreement": "The 5 values agree on its sign. They span 16 kJ/mol, or 4% of ωB97M-V's.", "its_parts_kJ_per_mol": {"ωB97M-V electronic energy": 398.7, "spin–orbit shift": -7.1, "PBE0-D3(BJ) zero-point energy": -12.4, "heating to 298 K": 4.7}, "PBE0-D3(BJ)_entropy_at_298_K_J_per_mol_K": 165, "ωB97M-V_Gibbs_energy_at_1_bar_kJ_per_mol": {"298 K": 335, "500 K": 302, "700 K": 269}, "D3(BJ)_dispersion's_part_of_PBE0's_value_kJ_per_mol": 12.6}, "the_broken_bond_in_PBE0-D3(BJ)": {"ligand": "nacnac", "binds": "by 2 of its 2 possible donor atoms", "distances_Å": {"Ga–N": [2.043, 2.043]}, "sum_of_those_bonds'_orders": 1.29, "ligand's_intrinsic_charge_e": -0.19, "ligand's_Bader_charge_e": -0.59, "electronic_energy_to_part_the_unrelaxed_fragments_kJ_per_mol": 440, "their_relaxation_afterwards_kJ_per_mol": {"the rest": 0, "the ligand": -43}}, "ceilings_on_the_rate": {"method": "A rough ceiling, as no path was searched: the equilibrium constant, times the rate at which the two products would rejoin if every collision of hard spheres 5 Å across did so, and at most kT/h. A barrier to rejoining, a change of spin or the need to line up makes the real rate lower, perhaps by powers of ten. It's the forward rate alone, in the high-pressure limit, so a small molecule at a reactor's pressure can be far slower, and a surface far faster. The rates aren't checked against measurements, and an error of 10 kJ/mol changes one 8-fold at 300 °C. The methods share their entropies, whose error can be tenfold too, and isn't in the spread.", "200 °C": {"log10_of_the_rate_per_s": {"ωB97M-V": -24.0, "PBE0-D3(BJ)": -24.2, "r²SCAN-D4": -24.6, "ωB97M(2)": -25.8, "CCSD(T)": -24.9}, "spread_across_methods_in_powers_of_ten": 1.8, "in_ωB97M-V": {"set_by": "the products' parting", "ΔH_kJ_per_mol": 385, "log10_of_the_prefactor_of_exp(−ΔH/RT)_per_s": 18.5}}, "300 °C": {"log10_of_the_rate_per_s": {"ωB97M-V": -16.7, "PBE0-D3(BJ)": -16.8, "r²SCAN-D4": -17.1, "ωB97M(2)": -18.2, "CCSD(T)": -17.4}, "spread_across_methods_in_powers_of_ten": 1.5, "in_ωB97M-V": {"set_by": "the products' parting", "ΔH_kJ_per_mol": 386, "log10_of_the_prefactor_of_exp(−ΔH/RT)_per_s": 18.5}}, "400 °C": {"log10_of_the_rate_per_s": {"ωB97M-V": -11.5, "PBE0-D3(BJ)": -11.6, "r²SCAN-D4": -11.9, "ωB97M(2)": -12.8, "CCSD(T)": -12.1}, "spread_across_methods_in_powers_of_ten": 1.3, "in_ωB97M-V": {"set_by": "the products' parting", "ΔH_kJ_per_mol": 387, "log10_of_the_prefactor_of_exp(−ΔH/RT)_per_s": 18.5}}}, "species": [{"species": "Ga(nacnac)", "name": "(N,N'-dimethyl-2,4-pentanediiminato)gallium", "formula": "C7H13GaN2", "spin": "singlet", "spins_tried": ["singlet", "triplet"], "starts_relaxed": {"by the learned potential": 30, "by DFT, until clearly higher": 2}, "in_PBE0-D3(BJ)": {"bonds_to_the_centre": [{"ligand": "nacnac", "count": 1, "binds": "by 2 of its 2 possible donor atoms", "distances_Å": {"Ga–N": [2.043, 2.043]}, "sum_of_those_bonds'_orders": 1.29, "ligand's_intrinsic_charge_e": -0.19}], "angles_degrees": {"N–Ga–N": [89]}, "centre's_charge_e": {"intrinsic": 0.2, "Bader": 0.59}, "dipole_moment_D": 2.97, "highest_filled_level_eV": -5.42, "orbital_gap_eV": 4.66, "zero_point_energy_kJ_per_mol": 508.8, "entropy_at_298_K_J_per_mol_K": 439, "strongest_harmonic_infrared_bands_[cm⁻¹,km/mol]": [[1421, 187], [1525, 220], [1596, 264], [1622, 337], [3014, 140]], "atoms_Å": "Ga 0.000 0.000 0.000; C -0.663 4.189 1.241; C -0.828 2.878 0.528; N -0.009 1.877 0.804; C 1.029 2.079 1.793; C -1.863 2.795 -0.407; C -2.222 1.697 -1.194; C -3.385 1.883 -2.126; N -1.597 0.533 -1.156; C -2.056 -0.533 -2.022; H -1.405 4.911 0.910; H -0.761 4.059 2.321; H 0.331 4.606 1.062; H 1.727 2.874 1.512; H 0.625 2.323 2.781; H 1.602 1.155 1.889; H -2.458 3.687 -0.537; H -3.794 2.888 -2.046; H -3.083 1.713 -3.163; H -4.178 1.166 -1.906; H -1.428 -1.410 -1.857; H -3.092 -0.823 -1.816; H -1.987 -0.270 -3.083"}}, {"species": "Ga", "name": "gallium atom", "formula": "Ga", "spin": "doublet", "⟨S²⟩_in_ωB97M-V": 0.753, "spins_tried": ["doublet", "quartet"], "in_PBE0-D3(BJ)": {"centre's_intrinsic_spin_population": 1.0, "dipole_moment_D": 0.0, "highest_filled_level_eV": -3.76, "orbital_gap_eV": 1.87, "zero_point_energy_kJ_per_mol": 0.0, "entropy_at_298_K_J_per_mol_K": 169, "atoms_Å": "Ga 0.000 0.000 0.000"}}, {"species": "nacnac", "name": "the neutral radical of the N,N'-dimethyl-2,4-pentanediiminato ligand", "formula": "C7H13N2", "smiles": "C[N]C(C)=CC(C)=NC", "spin": "doublet", "⟨S²⟩_in_ωB97M-V": 0.799}], "run_times": ["search over shapes, conformers and spins, with the learned potential OrbMol-v2, 2 runs (22 to 23 atoms): 84 to 85 s each on 4 vCPUs (AMD EPYC).", "PBE0-D3(BJ) relaxations and vibrations, in the DFT code, 2 runs (22 to 23 atoms): 94 to 339 s each on 8 vCPUs (AMD EPYC).", "single points in four functionals, with PBE0's charges and bond orders, in the DFT code, 2 runs (22 to 23 atoms): 58 to 178 s each on 8 vCPUs (AMD EPYC).", "PBE0-D3(BJ) relaxations and vibrations, in the DFT code (1 atoms): 8 s on 4 vCPUs (AMD EPYC).", "single points in four functionals, with PBE0's charges and bond orders, in the DFT code (1 atoms): 12 s on 4 vCPUs (AMD EPYC).", "CCSD(T) in a triple-zeta basis, and MP2 in a quadruple-zeta one, in the DFT code (23 atoms): 27 s on one H200.", "CCSD(T) in a triple-zeta basis, and MP2 in a quadruple-zeta one, in the DFT code (1 atoms): 7 s on 4 vCPUs (AMD EPYC).", "CCSD(T) in a triple-zeta basis, and MP2 in a quadruple-zeta one, in the DFT code (22 atoms): 49 s on one H100.", "PBE0-D3(BJ) single points of the two unrelaxed fragments, in the DFT code (22 atoms): 15 s on 8 vCPUs (AMD EPYC)."]}